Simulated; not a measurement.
{"formula": "BaAs2Te2Se6", "space_group": "P-1", "property": "band gap under pressure", "method": {"name": "r²SCAN+rVV10, from cells of slightly less and more volume with the shape and atoms relaxed, at 0 K", "program": "dft", "known_error": "In our tests of r²SCAN on nine mostly stiff crystals without moments, the gap's dE/d ln V was on average 1.0 eV from the measured one and its dE/dP 7 meV per GPa, though a soft crystal's error per GPa can be many times that."}, "notes": ["The slopes leave out spin–orbit coupling, which can change them.", "The remaining notes are on the crystal's structure and ground state.", "Without spin–orbit coupling, a narrow gap in r²SCAN+rVV10 of a compound of Sb, Te, Hg or Tl can be too wide as well as too narrow."], "structure": {"cell": {"a": 5.601, "b": 7.254, "c": 8.718, "alpha": 86.88, "beta": 70.73, "gamma": 87.36}, "sites": [["Ba", "1a", 0, 0, 0], ["As", "2i", 0.4327, 0.5861, 0.2053], ["Te", "2i", 0.3123, 0.9365, 0.3637], ["Se", "2i", -0.0019, 0.6755, 0.311], ["Se", "2i", 0.3325, 0.7964, 0.6333], ["Se", "2i", 0.4301, 0.264, 0.0625]], "relaxed_in": "r²SCAN+rVV10", "starting_structure": "a calculated one from the Alexandria database"}, "values": {"gap_slope_with_pressure_meV_per_GPa": -118, "gap_slope_with_log_volume_eV": 2.51, "least_direct_gap_slope_with_log_volume_eV": 1.49, "hydrostatic_bulk_modulus_GPa": 21.3}, "ground_state": {"method": "r²SCAN+rVV10", "program": "dft", "energy_above_hull_meV_per_atom": 110, "band_gap_eV": 0.69, "band_gap_with_spin_orbit_eV": 0.67, "magnetic_order": "none"}, "notes_on_the_results": {"notes": ["With 2% less and more volume (steps of 0.02 in ln V), and the shape and atoms relaxed, the pressure changes by +0.45 and −0.40 GPa, which is a bulk modulus of 21.3 GPa. Each 1% of volume changes a by 0.44%, b by 0.24% and c by 0.21%, and the angles too.", "The r²SCAN+rVV10 gap changes by −49 meV when squeezed and by +51 meV when stretched, so dE/d ln V is 2.51 eV and dE/dP is −117.9 meV per GPa.", "The least direct gap changes by −29 meV when squeezed and by +30 meV when stretched, so its dE/d ln V is 1.49 eV and its dE/dP is −70.1 meV per GPa."]}, "run_times": {"this_property": ["r²SCAN+rVV10 relaxation in a fixed cell, 11 runs (11 atoms, 140 k-points): from 22 s (4 steps) to 63 s (8 steps) on 16 vCPUs (AMD EPYC), summing to 7.5 min.", "r²SCAN+rVV10 single point with band energies, 3 runs (11 atoms, 84 k-points, bands at 71 k-points): 9 to 17 s each on 16 vCPUs (AMD EPYC), summing to 36 s.", "Together these used 2.2 vCPU-hours."]}}